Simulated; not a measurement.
{"formula": "La3YIr2", "space_group": "C2/m", "property": "core-level shift in X-ray photoemission", "of": {"line": "Ir 4f", "reference": "iridium, in space group 225"}, "method": {"name": "r²SCAN without spin–orbit coupling, with a core electron lifted to the Fermi level on one atom in a supercell of 36 atoms, and the valence electrons relaxed (ΔSCF). Our own script subtracts the reference crystal's result", "program": "VASP 6.6.1", "known_error": "Our only tests on magnets were ten lines of Fe, Co, Ni, NiO, Co₃Sn₂S₂, CuBi₂O₄ and VN (to which r²SCAN gives moments), of which divalent Cu's lay 1.5 eV below the measured one, and the others from 0.7 below to 0.4 above, while in ionic oxides without moments most lines were about 1 eV too high."}, "notes": ["The sites of Ir are numbered as the structure lists them, and a value without a site is the mean over its atoms.", "A positive shift is a higher binding energy than the reference's. The initial-state part is from the level's depth in the ground state, and the screening part is positive where the hole is screened less well than in the reference. Satellites, vibrations and surfaces are left out.", "The level's depth is from the crystal's own cell, and the screening part from two runs of the supercell with the same settings, with the hole and without. There the hole's atom is a species of its own, and the others may have softer PAW files.", "The reference was calculated at its measured structure."], "caution": "The crystal's structure or ground state is in some doubt; see the notes after the results.", "values": {"binding_energy_from_the_fermi_level_eV": 59.91, "binding_energy_shift_eV": -0.89, "initial_state_part_eV": -1.29, "screening_part_eV": 0.39, "binding_energy_from_the_fermi_level_by_site_eV": {"Ir1": 59.9, "Ir2": 59.91}, "binding_energy_shift_by_site_eV": {"Ir1": -0.9, "Ir2": -0.89}, "initial_state_part_by_site_eV": {"Ir1": -1.3, "Ir2": -1.27}, "screening_part_by_site_eV": {"Ir1": 0.4, "Ir2": 0.39}, "counted_from": "the Fermi level", "reference_counted_from": "the Fermi level"}, "structure": {"cell": {"a": 17.097, "b": 4.357, "c": 11.545, "beta": 119.02}, "sites": [["La", "4i", 0.048, 0, 0.2325], ["La", "4i", 0.2117, 0, 0.5945], ["La", "4i", 0.3296, 0, 0.9737], ["Y", "4i", 0.4236, 0, 0.3361], ["Ir", "4i", 0.138, 0, 0.8384], ["Ir", "4i", 0.384, 0, 0.5719]], "relaxed_in": "r²SCAN", "starting_structure": "a calculated one from the Alexandria database"}, "ground_state": {"method": "r²SCAN", "program": "our DFT code", "energy_above_hull_meV_per_atom": 21, "magnetic_order": "ferromagnetic"}, "notes_on_the_results": {"notes": ["The spins were started in the crystal's ferromagnetic order. The reference, iridium, is calculated with no moments allowed, so any shift includes what the moments themselves do.", "The remaining notes are on the crystal's structure and ground state.", "DFT often gives a metal weak moments that the real one lacks, so this one's may not be real."]}, "run_times": {"this_property": ["VASP, r²SCAN ground state with its core levels, 2 runs: 13 s (1 atom, 24×24×24 k-mesh) and 24 min (12 atoms, 240 k-points, spin-polarised) on 16 vCPUs.", "VASP, r²SCAN ΔSCF core-level binding energy from a ground state and a core-hole run, 3 runs: from 4.0 min (27 atoms, 4×4×4 k-mesh) to 82 min (36 atoms, 24 k-points, spin-polarised) on 16 vCPUs, summing to 2.2 h.", "Together these used 41 vCPU-hours.", "Its runs, timed or not, include those on its reference."]}}